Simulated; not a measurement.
{"formula": "Ca3Rh2Zn9", "space_group": "Immm", "property": "relaxed structure and formation energy", "method": {"name": "r²SCAN", "program": "dft", "known_error": "On alloys and other crystals with few anions or none in our tests, it missed measured formation enthalpies by 0.05 eV per atom and volumes by 1.5% on average. Its competing phases and elements may have used any of our builds. Put on one zero, their energies agreed within 0.13 meV per atom in nine of ten, but about one magnetic run in fifty ended in another state."}, "notes": ["A learned potential took the relaxation's first steps, and DFT finished it. No distortion of lower symmetry was looked for, except any that an order of spins or orbitals brings, so the crystal may be unstable against one.", "The hull is built from a list of measured and predicted phases of these elements, in the same method. Most of those were relaxed by a learned potential and then loosely by DFT, which in a few left the potential's cell as it was.", "In our tests the cohesive energies of 22 transition metals missed by 0.4 eV per atom on average, and a compound carries its elements' errors in proportion.", "The states at the Fermi level are averaged over about 0.1 eV.", "A label such as Ca1 counts that element's sites, in the structure's order.", "The formation energy is relative to fcc Ca, fcc Rh and hcp Zn.", "Our list of phases has no other structure of this formula, so none was compared."], "structure": {"cell": {"a": 4.253, "b": 9.144, "c": 12.797}, "sites": [["Ca", "2a", 0, 0, 0], ["Ca", "4i", 0, 0, 0.3049], ["Rh", "4h", 0, 0.1827, 0.5], ["Zn", "2d", 0.5, 0, 0.5], ["Zn", "8l", 0, 0.2794, 0.1198], ["Zn", "8l", 0, 0.3552, 0.3381]], "relaxed_in": "r²SCAN", "before_relaxation": {"source": "a calculated one from the Alexandria database", "space_group": "Immm", "cell": {"a": 4.295, "b": 9.274, "c": 12.922}, "sites": [["Ca", "2a", 0, 0, 0], ["Ca", "4i", 0, 0, 0.3076], ["Rh", "4h", 0, 0.1862, 0.5], ["Zn", "2d", 0.5, 0, 0.5], ["Zn", "8l", 0, 0.2802, 0.1213], ["Zn", "8l", 0, 0.3566, 0.3363]]}}, "values": {"formation_energy_eV_per_atom": -0.371, "energy_above_hull_meV_per_atom": 25, "cohesive_energy_eV_per_atom": 2.54, "band_gap_eV": 0.0, "states_at_fermi_level_per_eV_per_atom": 0.44, "unenhanced_sommerfeld_coefficient_mJ_per_K2_per_mol_of_atoms": 1.05, "density_g_per_cm3": 6.1, "volume_Å3_per_atom": 17.77, "magnetic_order": "none", "dimensions_of_bonding": 3, "is_polar": false, "nearest_neighbours_Å": {"Zn–Zn": 2.52, "Rh–Zn": 2.6, "Ca–Zn": 2.98, "Ca–Rh": 3.0}, "neighbours": {"Ca1": "12 Zn (4 at 2.98 and 8 at 3.25 Å)", "Ca2": "2 Rh at 3.00 Å and 14 Zn at 3.09 to 3.48 Å", "Rh": "8 Zn (2 at 2.60, 4 at 2.64 and 2 at 2.70 Å) and 2 Ca at 3.00 Å", "Zn1": "4 Zn at 2.53 Å, 4 Rh at 2.70 Å and 4 Ca at 3.28 Å", "Zn2": "5 Zn (3 at 2.52 to 2.53 and 2 at 2.88 to 3.07 Å), 2 Rh at 2.64 Å and 4 Ca (1 at 2.98, 2 at 3.09 and 1 at 3.48 Å)", "Zn3": "4 Zn (2 at 2.52, 1 at 2.65 and 1 at 2.88 Å), 1 Rh at 2.60 Å and 5 Ca (2 at 3.10, 2 at 3.25 and 1 at 3.28 Å)"}, "shortest_distances_of_other_pairs_Å": {"Rh–Rh": 3.34, "Ca–Ca": 3.9}, "lowest_mixture_of_other_formulas": [{"formula": "CaRh2Zn3", "space_group": "P6/mmm", "share_of_atoms": 0.429, "formation_energy_eV_per_atom": -0.538, "structure_is_by_analogy": true}, {"formula": "CaZn2", "space_group": "Imma", "share_of_atoms": 0.286, "formation_energy_eV_per_atom": -0.318, "structure_is_from": "the Materials Project"}, {"formula": "CaZn5", "space_group": "P6/mmm", "share_of_atoms": 0.286, "formation_energy_eV_per_atom": -0.263, "structure_is_from": "the Materials Project"}], "energy_above_that_mixture_meV_per_atom": 25}, "notes_on_the_results": {"notes": ["The relaxed crystal is itself among the listed phases, one from Alexandria.", "No lower state came from starting with parallel or opposed spins."]}, "run_times": {"relaxation_and_ground_state": ["The learned potential PET-MAD, first guess at the structure, which DFT may not use (14 atoms): 11 s on 4 vCPUs (Intel Xeon).", "r²SCAN single point, 8 runs (14 atoms): from 14 s (135 k-points, light settings) to 37 s (135 k-points, spin-polarised, light settings) on 4 vCPUs (AMD EPYC), summing to 3.0 min.", "r²SCAN single point, 5 runs: from 13 s (14 atoms, 400 k-points) to 24 s (28 atoms, 80 k-points, spin-polarised, light settings) on 16 vCPUs (AMD EPYC), summing to 96 s.", "r²SCAN relaxation, 2 runs (14 atoms): 9 s (144 k-points, 5 steps) and 22 s (400 k-points, 4 steps) on 16 vCPUs (AMD EPYC).", "r²SCAN single point with band energies (14 atoms, 189 k-points, bands at 166 k-points): 13 s on 16 vCPUs (AMD EPYC).", "Together these used 50 vCPU-minutes."]}}